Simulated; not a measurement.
{"formula": "SrBeAsH", "space_group": "P3m1", "property": "Bader charges", "method": {"name": "r²SCAN, with Bader's analysis of the density", "program": "our DFT code", "known_error": "In our tests on over 100 crystals, our DFT code's and VASP's mean charges of an element differed by 0.01 e in the median, and by about 0.3 e at most, in perchlorates, where our DFT code's match a calculation with all the electrons."}, "notes": ["A Bader charge is not an oxidation state: in a salt it's usually smaller, and in an alloy it also counts how the atoms share the space.", "Our own script averages the atoms' charges, and gives any maximum of the density on a bond between two like atoms of a non-metal or metalloid to those atoms.", "The remaining notes are on the crystal's structure and ground state.", "The gap in r²SCAN is typically 20 to 30% too narrow, by our tests."], "structure": {"cell": {"a": 3.999, "c": 4.719}, "sites": [["Sr", "1a", 0, 0, 0], ["Be", "1b", "1/3", "2/3", 0.4327], ["As", "1c", "2/3", "1/3", 0.5339], ["H", "1b", "1/3", "2/3", 0.1236]], "relaxed_in": "r²SCAN", "starting_structure": "a calculated one from the Alexandria database"}, "values": {"mean_charges_e": {"Sr": 1.44, "Be": 1.54, "As": -2.13, "H": -0.86}, "mean_basin_volumes_Å3": {"Sr": 17.9, "Be": 2.9, "As": 35.6, "H": 9.1}}, "ground_state": {"method": "r²SCAN", "program": "our DFT code", "energy_above_hull_meV_per_atom": 0, "magnetic_order": "none"}, "run_times": {"this_property": ["Our DFT code, r²SCAN single point with Bader charges (4 atoms, 800 k-points): 8 s on 4 vCPUs (Intel Xeon)."]}}